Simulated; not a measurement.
{"formula": "V4InGeN2", "space_group": "P-6m2", "property": "Bader charges", "method": {"name": "r²SCAN, with Bader's analysis of the density", "program": "our DFT code", "known_error": "In our tests on over 100 crystals, our DFT code's and VASP's mean charges of an element differed by 0.01 e in the median, and by about 0.3 e at most, in perchlorates, where our DFT code's match a calculation with all the electrons."}, "notes": ["Sites are numbered by element in the order of the structure's list, and are given only where an element's atoms differ by 0.05 e or more.", "A Bader charge is not an oxidation state: in a salt it's usually smaller, and in an alloy it also counts how the atoms share the space.", "Our own script averages the atoms' charges, and gives any maximum of the density on a bond between two like atoms of a non-metal or metalloid to those atoms.", "Electrons between the atoms, as in an electride, count as an atom's unless the density has a maximum there.", "The remaining notes are on the crystal's structure and ground state.", "r²SCAN can give a metal moments that are too large, or that the real one lacks, and can choose the wrong order."], "values": {"mean_charges_e": {"V": 1.23, "In": -0.57, "Ge": -0.82, "N": -1.77}, "charges_of_unlike_sites_e": {"V1": 1.28, "V2": 1.19}, "mean_basin_volumes_Å3": {"V": 9.8, "In": 22.4, "Ge": 19.4, "N": 10.3}}, "structure": {"cell": {"a": 3.036, "c": 12.754}, "sites": [["V", "2g", 0, 0, 0.3432], ["V", "2h", "1/3", "2/3", 0.1838], ["In", "1a", 0, 0, 0], ["Ge", "1d", "1/3", "2/3", 0.5], ["N", "2i", "2/3", "1/3", 0.2621]], "relaxed_in": "r²SCAN", "starting_structure": "a calculated one from the Open Quantum Materials Database"}, "ground_state": {"method": "r²SCAN", "program": "our DFT code", "energy_above_hull_meV_per_atom": 82, "magnetic_order": "ferrimagnetic"}, "run_times": {"this_property": ["Our DFT code, r²SCAN single point with Bader charges (8 atoms, 1,024 k-points, spin-polarised): 71 s on 4 vCPUs (AMD EPYC)."]}}